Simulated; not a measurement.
{"formula": "TaZnGa2", "space_group": "I-4m2", "property": "electric field gradients and quadrupole couplings", "method": {"name": "r²SCAN", "program": "dft", "known_error": "In our tests on 74 crystals, 83 quadrupole couplings of various elements lay typically 10% from the measured ones, and within 25% four times in five, though small ones can be far off."}, "notes": ["The gradients are for atoms at rest. Vzz is the tensor's principal value of largest size. A coupling is the size of eQVzz/h, for the isotope's tabulated quadrupole moment Q (Stone, IAEA, INDC(NDS)-0833, 2021). A site's number counts its element's sites in the structure's order.", "Spin–orbit coupling is left out, which can move the gradients at and beside Ta. In our tests it moved some heavy elements' by next to nothing, and Bi's in Bi₂Se₃ by over half."], "caution": "Some of these results are doubtful; see the notes after them.", "values": {"sites": {"Ta": {"Vzz_1e21_V_per_m2": -9.3, "asymmetry": 0.0, "isotope": "181Ta", "quadrupole_coupling_size_MHz": 713, "highest_NQR_line_MHz": 153}, "Zn": {"Vzz_1e21_V_per_m2": -2.82, "asymmetry": 0.0, "isotope": "67Zn", "quadrupole_coupling_size_MHz": 8.31, "highest_NQR_line_MHz": 2.49}, "Ga1": {"Vzz_1e21_V_per_m2": 14.1, "asymmetry": 0.0, "Vzz_axis": "along c", "isotope": "69Ga", "quadrupole_coupling_size_MHz": 58.4, "highest_NQR_line_MHz": 29.2}, "Ga2": {"Vzz_1e21_V_per_m2": -2.73, "asymmetry": 0.0, "Vzz_axis": "along c", "isotope": "69Ga", "quadrupole_coupling_size_MHz": 11.3, "highest_NQR_line_MHz": 5.64}}}, "structure": {"cell": {"a": 3.731, "c": 8.886}, "sites": [["Ta", "2a", 0, 0, 0], ["Zn", "2c", 0, 0.5, 0.25], ["Ga", "2b", 0, 0, 0.5], ["Ga", "2d", 0, 0.5, 0.75]], "relaxed_in": "r²SCAN", "starting_structure": "a calculated one from the Alexandria database"}, "ground_state": {"method": "r²SCAN", "program": "dft", "energy_above_hull_meV_per_atom": 40, "magnetic_order": "none"}, "notes_on_the_results": {"notes": ["By Löwdin's projections, Ga1's p orbital along the axis of Vzz holds 0.63 electrons, and the two across it 0.86 each on average; Ga2's p orbital along the axis of Vzz holds 0.83 electrons, and the two across it 0.90 each on average. These counts move charge from anions to cations, so they compare only between sites with like neighbours, and to about 0.03 electron. In our tests such counts followed large changes of a gradient, but not always those of about 10%.", "At Ta and Zn, a coarser mesh of k-points may change the gradient by up to a quarter, or by 0.04 × 10²¹ V/m² where it is small."]}, "run_times": {"this_property": ["r²SCAN single point with electric field gradients (4 atoms, 16,200 k-points): 27 s on 16 vCPUs (AMD EPYC).", "r²SCAN single point with electric field gradients (4 atoms, 6,912 k-points): 48 s on 4 vCPUs (AMD EPYC).", "r²SCAN single point (4 atoms, 3,888 k-points): 34 s on 4 vCPUs (AMD EPYC).", "Together these used 13 vCPU-minutes."]}}